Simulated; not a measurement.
{"formula": "Y2ScRu", "space_group": "Imm2", "property": "orbital make-up of the electronic states", "method": {"name": "r²SCAN, with Löwdin's projections of the states", "program": "our DFT code", "known_error": "In our tests on 61 crystals, our DFT code and VASP agreed within 0.05 eV on a centre and 1 point on a share nine times in ten, but another choice of orbitals often changes a share by 10 to 60% of itself, and typically moves a centre by 0.1 eV, or by 0.3 for an early metal's d and 0.7 for a metal's p."}, "notes": ["Our DFT code projects the states on free atoms' orbitals, made orthogonal by Löwdin's method, and our own script averages over energy, so counts and shares are approximate.", "A shell's centre is the mean energy of the middle 80% of its filled states, over all its element's atoms, and its marks are the means around their 10% and 90% points. Its count includes its share of the bonds, so a formally empty shell has one too.", "Energies are from the Fermi level, and states are counted down to −12 eV, or −17 for Y 4d and Sc 3d. A shell may have gaps between its marks, so its centre is a mean and needn't be a level. Weight in a distant band can pull a mark far out, and the centre too.", "Densities of states are of both spins, and are converged to about 5%, except beside narrow peaks and in dips. Those at the Fermi level are averaged over about 0.1 eV, so beside a steep edge they take in its tail.", "The rest of the states lies in shells that aren't named, such as most elements' outer s, or in no orbital, as between the atoms. Most metals' empty p shells aren't projected on, so their neighbours' counts and shares take in part of that weight.", "The d shells of Y and Sc are wide enough to take in part of the neighbours' states, so their weight in the filled states and at the Fermi level can be too high."], "structure": {"cell": {"a": 3.485, "b": 5.196, "c": 10.715}, "sites": [["Y", "2a", 0, 0, 0], ["Y", "2b", 0, 0.5, 0.1997], ["Sc", "2a", 0, 0, 0.3915], ["Ru", "2b", 0, 0.5, 0.7091]], "relaxed_in": "r²SCAN", "starting_structure": "a calculated one from the Alexandria database"}, "values": {"filled_shells": {"Y 4d": {"electrons_per_atom": 2.1, "centre_eV": -1.45, "lower_mark_eV": -2.8, "upper_mark_eV": -0.3}, "Sc 3d": {"electrons_per_atom": 1.8, "centre_eV": -1.32, "lower_mark_eV": -2.6, "upper_mark_eV": -0.2}, "Ru 4d": {"electrons_per_atom": 7.5, "centre_eV": -1.92, "lower_mark_eV": -2.7, "upper_mark_eV": -1.1}}, "states_at_the_fermi_level_per_eV_per_atom": 0.86, "mean_states_per_eV_per_atom_in_ranges_from_the_fermi_level": {"−1.5 to 0 eV": 0.96, "−0.3 to 0 eV": 0.79, "0 to 0.3 eV": 0.91, "0 to 1.5 eV": 0.92}, "shares_at_the_fermi_level_percent": {"Y 4d": 51, "Sc 3d": 26, "Ru 4d": 8, "the rest": 15}, "states_at_the_fermi_level_per_eV_per_atom_of_its_element": {"Y 4d": 0.88, "Sc 3d": 0.91, "Ru 4d": 0.26}}, "ground_state": {"method": "r²SCAN", "program": "our DFT code", "energy_above_hull_meV_per_atom": 90, "magnetic_order": "none"}, "notes_on_the_results": {"notes": ["Within 1.5 eV of the Fermi level the density of states, per eV and atom and averaged over about 0.1 eV, is highest (1.65) at the upper end of that range. Within 1.5 eV of the Fermi level it is lowest (0.58) at +0.85 eV.", "The remaining notes are on the crystal's structure and ground state.", "Another structure of this formula, one from Alexandria in space group Pnma, lies 70 meV per atom below the crystal."]}, "run_times": {"this_property": ["Our DFT code, r²SCAN single point with density of states (4 atoms, 11×11×11 k-mesh, 20×20×20 k-mesh for the density of states): 27 s on 16 vCPUs (AMD EPYC)."]}}